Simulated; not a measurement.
{"formula": "Sr2Zn2Al", "space_group": "C2/m", "property": "Bader charges", "method": {"name": "r²SCAN, with Bader's analysis of the density", "program": "our DFT code", "known_error": "In our tests on over 100 crystals, our DFT code's and VASP's mean charges of an element differed by 0.01 e in the median, and by about 0.3 e at most, in perchlorates, where our DFT code's match a calculation with all the electrons."}, "notes": ["Sites are numbered by element in the order of the structure's list, and are given only where an element's atoms differ by 0.05 e or more.", "A Bader charge is not an oxidation state: in a salt it's usually smaller, and in an alloy it also counts how the atoms share the space.", "Our own script averages the atoms' charges, and gives any maximum of the density on a bond between two like atoms of a non-metal or metalloid to those atoms.", "Electrons between the atoms, as in an electride, count as an atom's unless the density has a maximum there."], "caution": "The crystal's structure or ground state is in some doubt; see the notes after the results.", "structure": {"cell": {"a": 11.48, "b": 4.665, "c": 11.512, "beta": 118.4}, "sites": [["Sr", "4i", 0.0145, 0, 0.3396], ["Sr", "4i", 0.202, 0, 0.1137], ["Zn", "4i", 0.3495, 0, 0.4408], ["Zn", "4i", 0.4933, 0, 0.8847], ["Al", "4i", 0.274, 0, 0.6474]], "relaxed_in": "r²SCAN", "starting_structure": "a calculated one from the Alexandria database"}, "values": {"mean_charges_e": {"Sr": 1.27, "Zn": -1.14, "Al": -0.25}, "charges_of_unlike_sites_e": {"Zn1": -0.99, "Zn2": -1.29}, "mean_basin_volumes_Å3": {"Sr": 22.4, "Zn": 32.6, "Al": 25.5}}, "ground_state": {"method": "r²SCAN", "program": "our DFT code", "energy_above_hull_meV_per_atom": 17, "magnetic_order": "ferromagnetic", "kind_of_order_is_decided_in_this_method": false}, "notes_on_the_results": {"notes": ["The remaining notes are on the crystal's structure and ground state.", "The crystal lies 17 meV per atom above another structure of this formula, one from Alexandria in space group Immm.", "The magnetic order is undecided, since a rougher run with opposed spins, which are slight within the atomic spheres, ended near or below parallel spins and wasn't followed up. DFT often gives a metal weak moments that the real one lacks, so this one's may not be real."]}, "run_times": {"this_property": ["Our DFT code, r²SCAN single point with Bader charges (10 atoms, 450 k-points, spin-polarised): 57 s on 16 vCPUs (AMD EPYC)."]}}